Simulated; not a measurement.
{"formula": "Sc4CoGe8", "space_group": "Pmm2", "property": "relaxed structure and formation energy", "method": {"name": "r²SCAN", "program": "dft", "known_error": "On alloys and other crystals with few anions or none in our tests, it missed measured formation enthalpies by 0.05 eV per atom and volumes by 1.5% on average. Its competing phases and elements may have used any of our builds. Put on one zero, their energies agreed within 0.13 meV per atom in nine of ten, but about one magnetic run in fifty ended in another state."}, "notes": ["A learned potential took the relaxation's first steps, and DFT finished it. No distortion of lower symmetry was looked for, except any that an order of spins or orbitals brings, so the crystal may be unstable against one.", "The hull is built from a list of measured and predicted phases of these elements, in the same method. Most of those were relaxed by a learned potential and then loosely by DFT, which in a few left the potential's cell as it was.", "In our tests the cohesive energies of 22 transition metals missed by 0.4 eV per atom on average, and a compound carries its elements' errors in proportion.", "The states at the Fermi level are averaged over about 0.1 eV.", "A label such as Sc1 counts that element's sites, in the structure's order.", "The formation energy is relative to hcp Sc (ferromagnetic in r²SCAN, unlike the real metal; the moments lower that metal by about 40 meV per Sc atom), ferromagnetic fcc Co (lower in r²SCAN than its usual form) and diamond Ge.", "Our list of phases has no other structure of this formula, so none was compared.", "r²SCAN puts the magnetic metals Cr, Fe and Co too low in energy beside many of their compounds, so one that has been made can seem unstable, most of all where that element is among its competing phases. In our tests, the formation energies of CoSb, Co₂P, Zr₂Co, HfCo₂, FeGe, FeSi and Cr₃Si lay about 0.1 to 0.2 eV per atom above measured ones, but those of Pt's alloys with Cr or Fe (CrPt₃, FePt, FePt₃ and Fe₃Pt) lay about as far below."], "values": {"formation_energy_eV_per_atom": -0.536, "energy_above_hull_meV_per_atom": 39, "cohesive_energy_eV_per_atom": 4.53, "band_gap_eV": 0.0, "states_at_fermi_level_per_eV_per_atom": 0.41, "unenhanced_sommerfeld_coefficient_mJ_per_K2_per_mol_of_atoms": 0.97, "density_g_per_cm3": 5.9, "volume_Å3_per_atom": 17.74, "magnetic_order": "none", "dimensions_of_bonding": 3, "is_polar": true, "nearest_neighbours_Å": {"Co–Ge": 2.24, "Ge–Ge": 2.53, "Sc–Ge": 2.82}, "neighbours": {"Sc1": "10 Ge at 2.82 to 3.12 Å, 1 Co at 3.22 Å and 2 Sc at 3.66 Å", "Sc2": "10 Ge at 2.82 to 3.00 Å", "Sc3": "10 Ge at 2.83 to 3.08 Å and 2 Sc at 3.66 Å", "Sc4": "10 Ge at 2.91 to 3.24 Å and 4 Co at 3.04 Å", "Co": "5 Ge (1 at 2.24, 2 at 2.25 and 2 at 2.27 Å) and 5 Sc (4 at 3.04 and 1 at 3.22 Å)", "Ge1 and Ge8": "4 Ge at 2.75 Å and 4 Sc at 2.93 to 2.95 Å", "Ge2": "1 Co at 2.24 Å, 2 Ge at 2.53 Å and 6 Sc (4 at 2.91 and 2 at 3.00 Å)", "Ge3 and Ge7": "2 Ge at 2.56 Å (98° apart) and 6 Sc at 2.83 to 3.12 Å", "Ge4 and Ge6": "2 Co at 2.25 to 2.27 Å (117 to 119° apart), 4 Ge at 2.75 Å and 4 Sc at 2.82 to 3.14 Å", "Ge5": "2 Ge at 2.53 Å (99° apart) and 6 Sc (4 at 2.82 and 2 at 3.24 Å)"}, "shortest_distances_of_other_pairs_Å": {"Co–Co": 3.85}, "lowest_mixture_of_other_formulas": [{"formula": "ScGe", "space_group": "Cmcm", "share_of_atoms": 0.462, "formation_energy_eV_per_atom": -0.895, "structure_is_from": "the Materials Project"}, {"formula": "Sc4Co4Ge7", "space_group": "I4/mmm", "share_of_atoms": 0.288, "formation_energy_eV_per_atom": -0.565, "structure_is_from": "the Materials Project"}, {"formula": "Ge", "share_of_atoms": 0.25}], "energy_above_that_mixture_meV_per_atom": 39}, "structure": {"cell": {"a": 3.853, "b": 3.924, "c": 15.252}, "sites": [["Sc", "1a", 0, 0, 0], ["Sc", "1b", 0, 0.5, 0.4931], ["Sc", "1c", 0.5, 0, 0.2043], ["Sc", "1d", 0.5, 0.5, 0.7043], ["Co", "1a", 0, 0, 0.7886], ["Ge", "1a", 0, 0, 0.3495], ["Ge", "1a", 0, 0, 0.642], ["Ge", "1b", 0, 0.5, 0.1592], ["Ge", "1b", 0, 0.5, 0.8638], ["Ge", "1c", 0.5, 0, 0.5349], ["Ge", "1c", 0.5, 0, 0.8654], ["Ge", "1d", 0.5, 0.5, 0.0488], ["Ge", "1d", 0.5, 0.5, 0.3468]], "relaxed_in": "r²SCAN", "before_relaxation": {"source": "a calculated one from the Alexandria database", "space_group": "Pmm2", "cell": {"a": 3.899, "b": 3.956, "c": 15.135}, "sites": [["Sc", "1a", 0, 0, 0], ["Sc", "1b", 0, 0.5, 0.4904], ["Sc", "1c", 0.5, 0, 0.1997], ["Sc", "1d", 0.5, 0.5, 0.7004], ["Co", "1a", 0, 0, 0.786], ["Ge", "1a", 0, 0, 0.3458], ["Ge", "1a", 0, 0, 0.6371], ["Ge", "1b", 0, 0.5, 0.1603], ["Ge", "1b", 0, 0.5, 0.8628], ["Ge", "1c", 0.5, 0, 0.5261], ["Ge", "1c", 0.5, 0, 0.8642], ["Ge", "1d", 0.5, 0.5, 0.0441], ["Ge", "1d", 0.5, 0.5, 0.3436]]}}, "notes_on_the_results": {"notes": ["The relaxed crystal is itself among the listed phases, one from Alexandria.", "No lower state came from starting with parallel or opposed spins."]}, "run_times": {"relaxation_and_ground_state": ["The learned potential PET-OMat, first guess at the structure, which DFT may not use (13 atoms): 11 s on 4 vCPUs (AMD EPYC).", "r²SCAN single point, 9 runs: from 26 s (13 atoms, 160 k-points, light settings) to 3.3 min (26 atoms, 80 k-points, spin-polarised, light settings) on 4 vCPUs, summing to 12 min.", "r²SCAN single point, 2 runs (13 atoms, light settings): 3 s (192 k-points) and 4 s (160 k-points, spin-polarised) on one H100 GPU.", "r²SCAN single point, 2 runs (26 atoms, spin-polarised, light settings): 38 s (96 k-points) and 64 s (80 k-points) on 16 vCPUs.", "r²SCAN relaxation (13 atoms, 160 k-points, 5 steps): 50 s on 4 vCPUs (Intel Xeon 6975P-C).", "r²SCAN relaxation (13 atoms, 392 k-points, 4 steps): 19 s on 16 vCPUs (AMD EPYC).", "r²SCAN single point with band energies (13 atoms, 196 k-points, bands at 190 k-points): 21 s on 16 vCPUs (AMD EPYC).", "Together these used 91 vCPU-minutes and 7 s of an H100."]}}